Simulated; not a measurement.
{"formula": "NaEuGa4", "space_group": "P-6m2", "property": "Mössbauer parameters", "of": {"nucleus": "151Eu"}, "method": {"name": "r²SCAN", "program": "dft", "known_error": "In our tests its isomer shifts missed 26 measured ones by 1.3 mm/s on average, of a range of 14."}, "notes": ["The parameters are for atoms at rest. Velocities are for the γ ray of 21.54 keV. The coupling is eQVzz, for the ground level's tabulated quadrupole moment Q of +903 mb (Stone, IAEA, INDC(NDS)-0833, 2021).", "The isomer shift is against EuF₃, from the density at the nucleus by a straight line that is fitted to the measured shifts of 26 sites. It spreads the shifts of Eu(II) about half as widely again as they are measured. For Eu(III) it has held only in oxides and a fluoride. Beside Cl and Br, r²SCAN left that ion partly divalent, and its shift 4 mm/s too low. We haven't compared this nucleus's calculated couplings with measured ones.", "Spin–orbit coupling is left out, which can move the gradients at and beside Eu. In our tests it moved some heavy elements' by next to nothing, and Bi's in Bi₂Se₃ by over half.", "The gradients are those of the magnetic state, whose order, uneven filling of the orbitals or slight distortion can give a site a gradient or an asymmetry that the structure's symmetry forbids.", "In a metal, Eu that is really trivalent or of intermediate valence can come out too nearly divalent, with a shift that is several mm/s too low.", "The remaining notes are on the crystal's structure and ground state.", "r²SCAN puts Eu's filled 4f levels too high, which narrows the gap of a compound of divalent Eu or closes it, and its volume can be 5% too small. It also binds trivalent Eu too weakly, by about 0.6 eV for each Eu atom beyond its usual error, in our test against measurement.", "r²SCAN can choose the wrong magnetic order in a metal."], "caution": "The crystal's structure or ground state is in some doubt; see the notes after the results.", "structure": {"cell": {"a": 4.451, "c": 7.26}, "sites": [["Na", "1a", 0, 0, 0], ["Eu", "1b", 0, 0, 0.5], ["Ga", "2h", "1/3", "2/3", 0.1998], ["Ga", "2i", "2/3", "1/3", 0.2725]], "relaxed_in": "r²SCAN", "starting_structure": "a calculated one from the Alexandria database"}, "values": {"sites": {"Eu": {"isomer_shift_mm_per_s": -8.0, "quadrupole_coupling_mm_per_s": 5.61, "Vzz_1e21_V_per_m2": 4.46, "asymmetry": 0.04, "Vzz_axis": "along c"}}}, "ground_state": {"method": "r²SCAN", "program": "dft", "energy_above_hull_meV_per_atom": 12, "magnetic_order": "antiferromagnetic"}, "notes_on_the_results": {"notes": ["No hyperfine field is given, since in our tests at Eu and Gd its contact part was 3 to 8 times the whole measured field.", "The remaining notes are on the crystal's structure and ground state.", "The crystal lies 12 meV per atom above another structure of this formula, one built by analogy with a form of NaCaGa₄, in space group Imm2."]}, "run_times": {"this_property": ["r²SCAN single point with electric field gradients, 2 runs (12 atoms, spin-polarised): 28 s (360 k-points) and 34 s (720 k-points) on 16 vCPUs (AMD EPYC)."]}}